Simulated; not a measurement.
{"material": "amorphous SiO₂/largely crystalline HfO₂ with an oxide layer of 50% Mg and 50% Sm", "family": "dipole layers between amorphous silica and largely crystalline hafnia", "design": {"dopant": "Mg", "codopant": "Sm", "share": 50}, "added_cations_1e14_per_cm2": {"Mg": 3.63, "Sm": 3.63}, "method": "Learned potentials made this structure. NEP89 quenched the two films, and PET-MAD relaxed them, and then, with every mass set to 25 u, melted the middle of the stack at 5000 K, held it at 3200 K for 4.5 ps, cooled it to 1400 K in 9 ps and then to 100 K, and relaxed it. r²SCAN in our DFT code at 500 eV (PAW, Γ point, dipole correction) then relaxed it for up to 12 steps, towards 0.12 eV/Å. Atoms tagged 0 stayed where the potentials put them, and those tagged 2 moved as one body. The undoped stacks' and crystalline oxides' values were calculated beforehand in our DFT code, with the same PAW files. A threshold shift is the vacuum step of a blank, which is the same stack with a layer of HfO₂, less this stack's. The learned potential is poor for open 4f shells, so it melted Y in place of Sm, and only the DFT relaxation tells the two apart. There Sm is trivalent, with its 4f electrons held in the core, so their levels are left out of the gap.", "check_against_measurements": "This method missed its check: for six elements, differences between mean shifts were 0.32 V off, where 0.25 was allowed and predicting no change gives 0.44. That supports a large change's direction, and not its size. The other quantities are unchecked. No measured shift was compared for Sm.", "limits": "There is no silicon channel, gate metal or fixed charge, and the layer was put at the interface by hand. The potentials have no explicit long-range electrostatics. PET-MAD's energies favour large dipoles more than r²SCAN's do, so it probably exaggerates differences between layers. The slab's free faces can set its gap. The melt's height is fixed by an assumed volume for each oxide, which the added thickness mostly repeats.", "note": "This is one small glass. Its step scatters from glass to glass by 0.6 to 1.2 V, depending on the layer, so only the mean of many is a prediction. A state's shares are as our DFT code divides it among the atoms, and another division would give other shares.", "caution": "Some of these results are doubtful; see the notes after them.", "zero_of_the_shifts": "The blank only adds HfO₂ to HfO₂, which should shift nothing, yet its vacuum step lies 0.26 ± 0.05 V from that of the stack with no layer, for an unknown cause. So the zero of these shifts is unsure by about that much, and those from the blank were mostly more negative than the measured ones.", "threshold_shift_of_all_cells_V": {"mean": -0.436, "standard_error": 0.072, "cells": 128, "mean_from_the_stack_with_no_layer": -0.172}, "r2SCAN": {"vacuum_step_hafnia_less_silica_eV": -1.017, "slab_gap_eV": 4.229, "highest_filled_state_shares": {"Si": 0.0, "O": 0.95, "Hf": 0.04, "Sm": 0.01, "Mg": 0.01}, "lowest_empty_state_shares": {"Si": 0.0, "O": 0.41, "Hf": 0.59, "Sm": 0.0, "Mg": 0.0}, "threshold_shift_V": -0.896, "largest_force_left_eV_per_angstrom": 0.045, "dopants": {"Mg": {"effective_coordination_number": 4.08, "oxygen_bond_angstrom": 2.011, "share_of_its_oxygens_on_Si": 0.56, "share_of_its_oxygens_on_Hf": 0.56}, "Sm": {"effective_coordination_number": 5.22, "oxygen_bond_angstrom": 2.32, "share_of_its_oxygens_on_Si": 0.65, "share_of_its_oxygens_on_Hf": 0.65}}, "Si_O_Si_bridges": 39, "oxygens_on_one_Si": 18, "O_O_bonds": 0}, "structure_from_the_learned_potentials": {"cell_angstrom": [10.5, 10.5, 29.0], "elements": "Si Si O O O O Si Si O Si Si Si O O Si O O O O O Si Si Si O Si Si O O Si Si O Si O O O O O Si Si O O O O O O O O O O O Si O Si O O O Si O O O Si O O O O O O O O Si Si O O O O O O O O Hf Hf O Hf Hf O O Hf O O Hf Hf O O O Hf O O O O O O O Hf O O Hf Hf Hf Hf O O Hf Hf O O O Hf Hf O O O O O O Hf O O Hf Hf O O O O Hf O O Hf O O O Hf O Hf O Sm O O O Sm O Mg Sm O Mg O Mg Mg O O Sm O O", "tags": "010100010111011111010101011000001110111100011011101101011010000110011010122222112222222112211212121211111112222112212221112122121212211111221111111111111111111111", "positions_angstrom": [[0.085, 1.847, 6.442], [1.071, 8.231, 9.535], [5.733, 1.923, 9.105], [1.762, 2.838, 11.619], [9.48, 2.924, 5.811], [9.494, 8.159, 6.382], [8.336, 3.964, 6.438], [1.768, 9.252, 12.406], [6.788, 7.422, 6.152], [3.331, 2.936, 11.392], [5.806, 1.701, 10.761], [4.343, 7.823, 13.556], [6.843, 3.628, 5.863], [9.804, 2.694, 12.541], [5.847, 7.166, 10.924], [0.558, 6.523, 14.981], [5.528, 5.574, 10.939], [9.199, 10.498, 11.907], [8.656, 5.58, 6.334], [7.473, 7.375, 10.856], [0.212, 9.227, 6.733], [0.277, 3.551, 11.574], [4.4, 2.756, 8.71], [10.113, 3.638, 10.076], [8.275, 7.118, 6.814], [8.601, 7.926, 9.81], [1.728, 9.014, 10.802], [4.267, 8.167, 5.371], [3.259, 9.254, 6.121], [3.869, 7.798, 8.489], [1.657, 8.867, 6.01], [5.261, 3.991, 6.124], [8.972, 4.7, 15.552], [6.33, 3.097, 11.403], [0.827, 8.012, 13.019], [4.216, 2.88, 5.499], [5.453, 7.725, 12.394], [6.96, 1.182, 14.931], [5.617, 4.422, 12.087], [3.59, 3.454, 9.895], [1.594, 2.156, 5.893], [10.28, 0.24, 6.246], [2.362, 7.375, 8.917], [4.907, 7.873, 9.779], [3.338, 9.024, 12.98], [8.092, 7.309, 8.434], [8.535, 1.592, 9.73], [4.05, 3.965, 12.427], [6.7, 0.434, 11.114], [3.715, 9.208, 7.692], [8.061, 5.502, 16.683], [8.41, 9.513, 9.643], [5.203, 6.975, 6.05], [8.128, 2.329, 14.516], [8.313, 3.641, 8.018], [9.168, 6.456, 17.441], [8.292, 0.268, 10.653], [0.012, 2.103, 8.044], [10.182, 7.503, 10.069], [4.516, 6.73, 7.49], [3.172, 1.799, 6.17], [5.078, 5.465, 5.424], [3.427, 1.845, 7.781], [8.762, 7.619, 14.349], [0.34, 4.98, 12.357], [3.462, 0.288, 5.614], [4.916, 3.97, 7.736], [7.156, 1.501, 16.547], [4.238, 1.521, 11.472], [9.313, 2.744, 8.912], [10.349, 7.906, 14.41], [0.502, 9.185, 8.352], [2.998, 0.226, 15.333], [4.293, 4.306, 21.816], [1.816, 2.551, 23.574], [4.625, 6.056, 23.628], [9.875, 2.548, 23.629], [1.816, 6.053, 23.575], [0.926, 0.105, 17.972], [8.645, 7.716, 19.142], [3.182, 9.552, 22.101], [7.065, 9.554, 23.573], [5.77, 7.802, 23.203], [0.519, 4.298, 23.204], [4.293, 0.804, 21.817], [1.765, 7.803, 21.616], [0.518, 7.799, 23.202], [6.865, 6.45, 16.114], [6.009, 1.696, 18.972], [0.521, 0.799, 23.204], [8.433, 9.552, 22.101], [7.789, 10.273, 14.636], [3.42, 6.37, 19.969], [9.545, 0.8, 21.816], [0.676, 5.734, 16.915], [7.015, 7.799, 21.616], [0.111, 1.803, 15.743], [1.816, 9.551, 23.574], [0.092, 8.652, 19.442], [7.067, 6.054, 23.576], [8.914, 5.914, 20.03], [3.159, 9.316, 19.984], [3.006, 4.292, 18.692], [2.604, 5.331, 16.765], [3.578, 2.676, 19.958], [1.901, 7.737, 19.307], [10.138, 4.092, 19.69], [3.182, 6.055, 22.101], [5.768, 0.802, 23.204], [4.624, 9.552, 23.628], [7.063, 2.551, 23.573], [1.966, 1.225, 16.674], [7.175, 0.144, 18.26], [9.876, 6.05, 23.626], [1.765, 4.302, 21.618], [6.151, 9.64, 16.84], [8.432, 2.549, 22.102], [8.433, 6.05, 22.101], [4.622, 2.555, 23.629], [10.237, 3.924, 17.657], [1.18, 5.526, 19.04], [7.568, 4.207, 17.524], [9.543, 4.298, 21.817], [8.457, 2.96, 20.005], [3.182, 2.554, 22.101], [7.015, 0.801, 21.617], [0.537, 2.345, 19.828], [5.768, 4.303, 23.205], [8.978, 2.638, 16.596], [7.013, 4.303, 21.618], [1.238, 7.612, 17.404], [1.765, 0.804, 21.616], [9.544, 7.801, 21.814], [5.02, 7.86, 19.559], [6.717, 7.158, 18.933], [4.045, 7.859, 17.785], [4.282, 0.775, 19.499], [2.531, 2.908, 17.418], [4.294, 7.804, 21.814], [9.875, 9.549, 23.628], [10.285, 0.545, 19.546], [4.834, 4.807, 18.167], [7.326, 8.534, 15.611], [5.688, 9.737, 19.518], [6.476, 3.788, 19.385], [5.539, 1.19, 14.25], [1.482, 0.225, 12.901], [9.023, 1.183, 18.128], [9.934, 0.731, 13.748], [0.069, 9.314, 15.153], [1.64, 6.064, 13.368], [8.595, 4.311, 13.472], [3.477, 6.525, 13.953], [0.017, 9.114, 17.095], [8.407, 9.753, 19.873], [3.807, 0.518, 13.616], [4.232, 9.597, 16.476], [6.529, 4.84, 13.313], [5.109, 8.255, 14.947], [4.523, 6.233, 16.381], [8.505, 8.922, 17.307], [3.581, 0.426, 17.778]]}, "structure_after_r2SCAN": {"cell_angstrom": [10.5, 10.5, 29.0], "elements": "Si Si O O O O Si Si O Si Si Si O O Si O O O O O Si Si Si O Si Si O O Si Si O Si O O O O O Si Si O O O O O O O O O O O Si O Si O O O Si O O O Si O O O O O O O O Si Si O O O O O O O O Hf Hf O Hf Hf O O Hf O O Hf Hf O O O Hf O O O O O O O Hf O O Hf Hf Hf Hf O O Hf Hf O O O Hf Hf O O O O O O Hf O O Hf Hf O O O O Hf O O Hf O O O Hf O Hf O Sm O O O Sm O Mg Sm O Mg O Mg Mg O O Sm O O", "tags": "010100010111011111010101011000001110111100011011101101011010000110011010122222112222222112211212121211111112222112212221112122121212211111221111111111111111111111", "positions_angstrom": [[0.085, 1.847, 6.442], [1.07, 8.241, 9.529], [5.733, 1.923, 9.105], [1.739, 2.904, 11.589], [9.48, 2.924, 5.811], [9.494, 8.159, 6.382], [8.336, 3.964, 6.438], [1.728, 9.389, 12.344], [6.788, 7.422, 6.152], [3.304, 2.986, 11.358], [5.791, 1.733, 10.768], [4.278, 7.942, 13.472], [6.843, 3.628, 5.863], [9.771, 2.854, 12.507], [5.839, 7.192, 10.893], [0.44, 6.66, 14.887], [5.512, 5.604, 10.865], [9.214, 10.492, 11.836], [8.656, 5.58, 6.334], [7.471, 7.39, 10.859], [0.212, 9.227, 6.733], [0.274, 3.647, 11.523], [4.4, 2.756, 8.71], [10.108, 3.678, 10.031], [8.275, 7.118, 6.814], [8.592, 7.948, 9.803], [1.72, 9.076, 10.754], [4.267, 8.167, 5.371], [3.259, 9.254, 6.121], [3.869, 7.798, 8.489], [1.657, 8.867, 6.01], [5.261, 3.991, 6.124], [8.95, 4.924, 15.557], [6.304, 3.144, 11.393], [0.754, 8.192, 12.979], [4.216, 2.88, 5.499], [5.403, 7.765, 12.34], [6.838, 1.383, 14.86], [5.575, 4.476, 12.04], [3.572, 3.488, 9.859], [1.594, 2.156, 5.893], [10.28, 0.24, 6.246], [2.362, 7.375, 8.917], [4.916, 7.915, 9.753], [3.297, 9.148, 12.899], [8.092, 7.309, 8.434], [8.52, 1.609, 9.719], [4.017, 4.026, 12.381], [6.695, 0.473, 11.123], [3.715, 9.208, 7.692], [7.925, 5.681, 16.628], [8.355, 9.525, 9.599], [5.203, 6.975, 6.05], [8.019, 2.535, 14.488], [8.313, 3.641, 8.018], [8.989, 6.626, 17.446], [8.268, 0.277, 10.619], [0.012, 2.103, 8.044], [10.173, 7.53, 10.072], [4.516, 6.73, 7.49], [3.172, 1.799, 6.17], [5.078, 5.465, 5.424], [3.427, 1.845, 7.781], [8.669, 7.806, 14.247], [0.367, 5.11, 12.235], [3.462, 0.288, 5.614], [4.916, 3.97, 7.736], [6.989, 1.667, 16.482], [4.21, 1.573, 11.441], [9.313, 2.744, 8.912], [10.257, 8.066, 14.355], [0.502, 9.185, 8.352], [2.857, 0.384, 15.277], [4.054, 4.468, 21.764], [1.578, 2.713, 23.522], [4.387, 6.218, 23.576], [9.636, 2.711, 23.576], [1.578, 6.215, 23.522], [0.737, 0.268, 17.973], [8.424, 7.871, 19.106], [2.944, 9.715, 22.049], [6.827, 9.716, 23.52], [5.532, 7.964, 23.15], [0.28, 4.46, 23.151], [4.054, 0.966, 21.765], [1.526, 7.966, 21.563], [0.279, 7.961, 23.15], [6.774, 6.629, 16.002], [5.81, 1.822, 18.887], [0.282, 0.961, 23.152], [8.195, 9.714, 22.049], [7.661, 10.464, 14.574], [3.209, 6.52, 19.912], [9.306, 0.962, 21.764], [0.454, 5.877, 16.849], [6.777, 7.961, 21.563], [-0.023, 1.978, 15.757], [1.578, 9.713, 23.522], [-0.137, 8.755, 19.358], [6.828, 6.216, 23.523], [8.659, 6.054, 19.983], [2.952, 9.468, 19.935], [2.778, 4.439, 18.63], [2.362, 5.436, 16.717], [3.391, 2.832, 19.902], [1.68, 7.878, 19.245], [9.954, 4.269, 19.678], [2.943, 6.217, 22.049], [5.529, 0.964, 23.151], [4.386, 9.714, 23.576], [6.824, 2.713, 23.521], [1.812, 1.344, 16.65], [6.984, 0.292, 18.18], [9.637, 6.212, 23.574], [1.527, 4.464, 21.566], [5.983, 9.802, 16.741], [8.193, 2.711, 22.05], [8.194, 6.212, 22.048], [4.384, 2.718, 23.577], [10.033, 4.074, 17.663], [0.967, 5.692, 18.999], [7.368, 4.371, 17.39], [9.304, 4.46, 21.765], [8.286, 3.079, 19.966], [2.944, 2.716, 22.049], [6.776, 0.963, 21.564], [0.366, 2.524, 19.787], [5.529, 4.465, 23.152], [8.82, 2.794, 16.57], [6.774, 4.466, 21.566], [1.048, 7.748, 17.339], [1.527, 0.966, 21.564], [9.305, 7.963, 21.762], [4.8, 8.015, 19.489], [6.487, 7.292, 18.857], [3.854, 8.022, 17.707], [4.098, 0.918, 19.46], [2.36, 3.027, 17.366], [4.055, 7.966, 21.762], [9.636, 9.712, 23.576], [10.07, 0.751, 19.516], [4.589, 4.961, 18.094], [7.178, 8.711, 15.526], [5.496, 9.876, 19.438], [6.248, 3.965, 19.325], [5.428, 1.392, 14.154], [1.479, 0.373, 12.817], [8.836, 1.342, 18.069], [9.857, 0.87, 13.73], [-0.016, 9.44, 15.155], [1.558, 6.232, 13.295], [8.59, 4.596, 13.406], [3.386, 6.659, 13.871], [-0.178, 9.263, 17.1], [8.198, 9.913, 19.825], [3.705, 0.651, 13.574], [4.066, 9.735, 16.434], [6.437, 4.975, 13.268], [5.017, 8.419, 14.85], [4.359, 6.34, 16.27], [8.312, 9.078, 17.25], [3.399, 0.541, 17.748]]}, "notes_on_the_results": {"known_limit": "Where our DFT code holds a lanthanide's 4f shell in the core, it uses pslibrary's PAW files with an added f projector. That projector was set by agreement with VASP, so a repeat in VASP isn't wholly independent. "}, "run_times": ["melt and quench of 2 cells with the learned potential PET-MAD, 64 runs (162 atoms): 2,073 to 5,385 s each on 4 vCPUs (AMD EPYC, Intel Xeon).", "r²SCAN relaxation in our DFT code, 128 runs (162 atoms): 126 to 837 s each on 16 vCPUs (AMD EPYC, Intel Xeon).", "HSE06 single point in our DFT code, 4 runs (162 atoms): 454 to 574 s each on 16 vCPUs (AMD EPYC)."]}